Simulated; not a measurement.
{"formula": "Cu2Ga2Te3Se", "space_group": "C2", "property": "surface energy and band edges", "of": {"face": "(1 1 0)", "terminations": ["Cu, with Te at 0.55 Å beneath it as cut", "Te, with Ga at 0.78 Å beneath it as cut"]}, "method": {"name": "r²SCAN+rVV10 on a slab, with HSE06 for the band edges that are marked so", "program": "dft", "known_error": "In our tests on ten faces, ionisation energies were on average 0.4 eV off in HSE06 and 0.8 in r²SCAN, and up to 1.1 and 1.7 too low (MgO), and seven faces' affinities 0.3 and 0.4 eV off on average, and up to 0.9 and 1.2; the surface energy is untested."}, "notes": ["The cut breaks 7.8 Cu–Te (2.55 to 2.57 Å) and 2.6 Ga–Te (2.62 Å) bonds per nm², for the two new faces together.", "The slab's two sides differ, so its energy and stress are their means, and any pair of numbers is in the order of the terminations.", "The slab is bare and stoichiometric. A learned potential (PET-OMat) chose its cut and starting positions, from which r²SCAN+rVV10 relaxed it, with its middle held. A reconstruction may have been missed.", "The remaining notes are on the crystal's structure and ground state.", "r²SCAN+rVV10 puts Cu's and Ag's filled d levels too high, so such a compound's gap is typically 0.6 to 1.1 eV too narrow, and can close.", "With spin–orbit coupling a gap in r²SCAN+rVV10 is usually too narrow, so it needn't be nearer the real one than the gap without."], "caution": "Some of these results are doubtful; see the notes after them.", "values": {"mean_surface_energy_J_per_m2": 0.55, "ionisation_energy_eV": [4.85, 4.83], "electron_affinity_eV": [4.15, 4.13], "ionisation_energy_hse06_eV": [5.26, 5.21], "electron_affinity_hse06_eV": [3.92, 3.87], "mean_tensile_surface_stress_averaged_over_directions_N_per_m": 0.3, "outer_atoms_move_out_from_slab_middle_A": [{"Cu": -0.95}, {"Te": -0.07}]}, "structure": {"cell": {"a": 13.085, "b": 5.904, "c": 5.892, "beta": 116.36}, "sites": [["Cu", "4c", 0.1189, 0, 0.8558], ["Ga", "4c", 0.1216, 0.4752, 0.3824], ["Te", "2a", 0, 0.7449, 0], ["Te", "4c", 0.2497, 0.736, 0.7633], ["Se", "2b", 0, 0.2322, 0.5]], "relaxed_in": "r²SCAN+rVV10", "starting_structure": "a calculated one from the Open Quantum Materials Database", "slab": {"atoms": 32, "thickness_A": 21.1, "surface_cell": {"a": 5.89, "b": 7.18, "gamma": 113.9}}}, "ground_state": {"method": "r²SCAN+rVV10", "program": "dft", "energy_above_hull_meV_per_atom": 12, "magnetic_order": "none"}, "notes_on_the_results": {"notes": ["Relaxing moves Cu atoms by up to 1.1 Å, so the values are of a face that has rearranged, and may no longer end as it was cut.", "The values leave out spin–orbit coupling, which takes the crystal's gap from 0.69 to 0.56 eV, and can move both band edges.", "Another cut of this face gives 0.57 J/m², as the mean of its two sides."]}, "run_times": {"this_property": ["The learned potential PET-OMat, first guess at the structure, which DFT may not use (8 atoms): 8 s on 4 vCPUs (Intel Xeon).", "The learned potential PET-OMat, screening and relaxations of candidate slabs, 3 runs (at most 128 atoms): from 48 s (1 face) to 3.6 min (15 faces) on 16 vCPUs, summing to 5.3 min.", "r²SCAN+rVV10 single point, 13 runs: from 23 s (8 atoms, 144 k-points) to 11 min (32 atoms, 20 k-points, cell with vacuum) on 4 vCPUs, summing to 39 min.", "r²SCAN+rVV10 single point, 14 runs: from 19 s (24 atoms, 9 k-points, cell with vacuum) to 4.5 min (64 atoms, 40 k-points, cell with vacuum) on 16 vCPUs (AMD EPYC), summing to 14 min.", "r²SCAN+rVV10 relaxation in a fixed cell, 3 runs (24 atoms, 16 k-points, cell with vacuum, 5 steps): 86 s to 4.7 min each on 4 vCPUs, summing to 9.6 min.", "r²SCAN+rVV10 relaxation in a fixed cell, 6 runs (16 k-points, cell with vacuum): from 34 s (24 atoms, 5 steps) to 71 s (40 atoms, 6 steps) on 16 vCPUs (AMD EPYC), summing to 5.5 min.", "r²SCAN+rVV10 relaxation in a fixed cell (40 atoms, 16 k-points, cell with vacuum, 6 steps): 7 s on one H100 GPU.", "r²SCAN+rVV10 single point with band energies, 5 runs (cell with vacuum): from 85 s (32 atoms, 20 k-points, bands at 29 k-points) to 1.8 min (40 atoms, 16 k-points, bands at 20 k-points) on 16 vCPUs (AMD EPYC), summing to 8.1 min.", "r²SCAN+rVV10 single point with band energies, 2 runs (8 atoms, bands at 1 k-point): 15 s (75 k-points) and 17 s (5×5×5 k-mesh) on 4 vCPUs.", "HSE06 single point with band energies (8 atoms, 75 k-points, bands at 1 k-point): 27 s on 16 vCPUs (AMD EPYC).", "HSE06 single point, 5 runs (24 atoms, 9 k-points, cell with vacuum): 7.7 to 15 min each on 16 vCPUs (AMD EPYC), summing to 55 min.", "Together these used 27 vCPU-hours and 7 s of an H100.", "These runs were for 6 cuts of its faces together."]}}